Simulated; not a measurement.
{"formula": "Cr2Ga", "space_group": "I4/mmm", "property": "magnetic ground state among collinear orders", "method": {"name": "r²SCAN", "program": "dft", "known_error": "On metals of V to Ni other than oxides and halides in our tests, it told rightly whether a magnet has a net moment or is an antiferromagnet in 82 of 96, made strong magnets' net moments 14% too large on average, and gave moments to 13 of 22 that have no magnetic order. Its competing phases and elements may have used any of our builds. Put on one zero, their energies agreed within 0.13 meV per atom in nine of ten, but about one magnetic run in fifty ended in another state."}, "notes": ["The moments are spins alone, and a site's is that within a sphere whose radius is about 0.4 of its atom's shortest bond.", "r²SCAN puts the magnetic metals Cr, Fe and Co too low in energy beside many of their compounds, so one that has been made can seem unstable, most of all where that element is among its competing phases.", "Plain r²SCAN's moments in the antiferromagnetic metals that we tested were about right where the measured ones are large, but 1 to 2 μB too high where those are about 2 μB or less. Plain r²SCAN also gives moments, small or large, to many metals that have no magnetic order.", "r²SCAN's large moments on Cr made several metals' volumes over 5% too large in our tests."], "caution": "Some of these results are doubtful; see the notes after them.", "values": {"magnetic_order": "antiferromagnetic", "kind_of_order_is_decided_in_this_method": true, "net_moment_μB_per_formula_unit": 0.0, "site_moments_μB": {"Cr": [2.63, -2.63], "Ga": [0.1, -0.1]}, "list_of_orders": [{"order": "the ground state's order (spins opposed in all of the Cr–Cr pairs at 2.55 Å and none at 3.04 Å)", "energy_meV_per_magnetic_atom": -540}, {"order": "spins opposed in all of the Cr–Cr pairs at 2.55 Å and 1/5 at 3.04 Å", "energy_meV_per_magnetic_atom": -393}, {"order": "spins opposed in half of the Cr–Cr pairs at 2.55 Å and all at 3.04 Å", "energy_meV_per_magnetic_atom": -273}, {"order": "spins opposed in half of the Cr–Cr pairs at 2.55 Å and 4/5 at 3.04 Å", "energy_meV_per_magnetic_atom": -48}, {"order": "parallel spins (0.5 μB on Cr)", "energy_meV_per_magnetic_atom": 0}]}, "structure": {"cell": {"a": 3.036, "c": 8.832}, "sites": [["Cr", "4e", 0, 0, 0.3277], ["Ga", "2a", 0, 0, 0]], "relaxed_in": "r²SCAN", "starting_structure": "a calculated one, made by putting other elements into a structure from the Materials Project or the Crystallography Open Database and relaxing it with the learned potential PET-OMat"}, "ground_state": {"method": "r²SCAN", "program": "dft", "energy_above_hull_meV_per_atom": 13}, "notes_on_the_results": {"notes": ["By their coarse meshes of k-points, the list's energies can be several meV off.", "Spins are opposed in all of the Cr–Cr pairs at 2.55 Å and in none at 3.04 Å. The spins form alternating (100) layers, 1.5 Å apart.", "This is the lowest state found from 22 collinear starts. The list's distances and energies, per Cr, are from rougher runs with fewer k-points, on one structure close to the final one. With the two compared states relaxed and with the full k-points, this state lies 309 meV per Cr below the state without moments. The list leaves out further states, from +133 up."]}}